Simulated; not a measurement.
{"formula": "Zr8Cu3Zn", "space_group": "P4/mmm", "property": "electric field gradients and quadrupole couplings", "method": {"name": "r²SCAN", "program": "dft", "known_error": "In our tests on 74 crystals, 83 quadrupole couplings of various elements lay typically 10% from the measured ones, and within 25% four times in five, though small ones can be far off."}, "notes": ["The gradients are for atoms at rest. Vzz is the tensor's principal value of largest size. A coupling is the size of eQVzz/h, for the isotope's tabulated quadrupole moment Q (Stone, IAEA, INDC(NDS)-0833, 2021). A site's number counts its element's sites in the structure's order."], "caution": "Some of these results are doubtful; see the notes after them.", "values": {"sites": {"Zr1": {"Vzz_1e21_V_per_m2": -0.6, "asymmetry": 0.0, "isotope": "91Zr", "quadrupole_coupling_size_MHz": 2.55, "highest_NQR_line_MHz": 0.766}, "Zr2": {"Vzz_1e21_V_per_m2": -0.51, "asymmetry": 0.0, "isotope": "91Zr", "quadrupole_coupling_size_MHz": 2.15, "highest_NQR_line_MHz": 0.645}, "Zr3": {"Vzz_1e21_V_per_m2": -0.73, "asymmetry": 0.0, "isotope": "91Zr", "quadrupole_coupling_size_MHz": 3.09, "highest_NQR_line_MHz": 0.927}, "Zr4": {"Vzz_1e21_V_per_m2": -1.42, "asymmetry": 0.0, "isotope": "91Zr", "quadrupole_coupling_size_MHz": 6.03, "highest_NQR_line_MHz": 1.81}, "Cu1": {"Vzz_1e21_V_per_m2": -3.29, "asymmetry": 0.0, "Vzz_axis": "along c", "isotope": "63Cu", "quadrupole_coupling_size_MHz": 17.5, "highest_NQR_line_MHz": 8.76}, "Cu2": {"Vzz_1e21_V_per_m2": -3.23, "asymmetry": 0.0, "Vzz_axis": "along c", "isotope": "63Cu", "quadrupole_coupling_size_MHz": 17.2, "highest_NQR_line_MHz": 8.59}, "Zn": {"Vzz_1e21_V_per_m2": -0.92, "asymmetry": 0.0, "isotope": "67Zn", "quadrupole_coupling_size_MHz": 2.72, "highest_NQR_line_MHz": 0.817}}}, "structure": {"cell": {"a": 3.231, "c": 22.5}, "sites": [["Zr", "2g", 0, 0, 0.1717], ["Zr", "2g", 0, 0, 0.3239], ["Zr", "2h", 0.5, 0.5, 0.076], ["Zr", "2h", 0.5, 0.5, 0.4202], ["Cu", "1a", 0, 0, 0], ["Cu", "2h", 0.5, 0.5, 0.2477], ["Zn", "1b", 0, 0, 0.5]], "relaxed_in": "r²SCAN", "starting_structure": "a guess, made by putting other elements into another crystal's structure, and relaxing or resizing it with learned potentials"}, "ground_state": {"method": "r²SCAN", "program": "dft", "energy_above_hull_meV_per_atom": 6, "magnetic_order": "none"}, "notes_on_the_results": {"notes": ["By Löwdin's projections, Cu1's d orbitals hold 9.67 electrons, and dxy + dx²−y² − (dxz + dyz)/2 − dz² is −0.02, with z along the axis of Vzz; Cu2's d orbitals hold 9.67 electrons, and dxy + dx²−y² − (dxz + dyz)/2 − dz² is −0.02, with z along the axis of Vzz. These counts move charge from anions to cations, so they compare only between sites with like neighbours, and to about 0.03 electron. A positive imbalance makes Vzz more positive, but uneven p orbitals, which aren't counted, often outweigh it.", "At Zr1, Zr2, Zr3, Zr4 and Zn, a coarser mesh of k-points may change the gradient by up to a quarter, or by 0.04 × 10²¹ V/m² where it is small."]}, "run_times": {"this_property": ["r²SCAN single point with electric field gradients (12 atoms, 784 k-points): 18 s on 16 vCPUs (AMD EPYC).", "r²SCAN single point with electric field gradients (12 atoms, 484 k-points): 36 s on 4 vCPUs (AMD EPYC).", "r²SCAN single point (12 atoms, 484 k-points): 39 s on 4 vCPUs (AMD EPYC).", "Together these used 9.8 vCPU-minutes."]}}